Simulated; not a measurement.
{"formula": "HfZrCo", "space_group": "Fddd", "property": "Bader charges", "method": {"name": "r²SCAN, with Bader's analysis of the density", "program": "our DFT code", "known_error": "In our tests on over 100 crystals, our DFT code's and VASP's mean charges of an element differed by 0.01 e in the median, and by about 0.3 e at most, in perchlorates, where our DFT code's match a calculation with all the electrons."}, "notes": ["A Bader charge is not an oxidation state: in a salt it's usually smaller, and in an alloy it also counts how the atoms share the space.", "Our own script averages the atoms' charges, and gives any maximum of the density on a bond between two like atoms of a non-metal or metalloid to those atoms.", "Electrons between the atoms, as in an electride, count as an atom's unless the density has a maximum there.", "The values leave out spin–orbit coupling.", "The remaining notes are on the crystal's structure and ground state.", "r²SCAN puts the magnetic metals Cr, Fe and Co too low in energy beside many of their compounds, so one that has been made can seem unstable, most of all where that element is among its competing phases.", "r²SCAN can give a metal moments that are too large, or that the real one lacks, and can choose the wrong order."], "values": {"mean_charges_e": {"Hf": 0.75, "Zr": 0.98, "Co": -1.74}, "mean_basin_volumes_Å3": {"Hf": 18.5, "Zr": 16.9, "Co": 19.0}}, "structure": {"origin_choice": 2, "cell": {"a": 5.166, "b": 9.495, "c": 17.731}, "sites": [["Hf", "16g", 0.125, 0.125, 0.0385], ["Zr", "16f", 0.125, 0.4634, 0.125], ["Co", "16g", 0.125, 0.125, 0.5006]], "relaxed_in": "r²SCAN", "starting_structure": "a calculated one from the Alexandria database"}, "ground_state": {"method": "r²SCAN", "program": "our DFT code", "energy_above_hull_meV_per_atom": 112, "magnetic_order": "antiferromagnetic"}, "notes_on_the_results": {"notes": ["The remaining notes are on the crystal's structure and ground state.", "Another structure of this formula, one from OQMD in space group Fmmm, lies 17 meV per atom below the crystal."]}, "run_times": {"this_property": ["Our DFT code, r²SCAN single point with Bader charges (12 atoms, 480 k-points, spin-polarised): 4.7 min on 16 vCPUs (Intel Xeon)."]}}